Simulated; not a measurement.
{"formula": "TlFeOsO6", "space_group": "P312", "property": "magnetic ground state among collinear orders", "method": {"name": "r²SCAN+U (U = 2.5 eV on Fe)", "program": "dft", "known_error": "On oxides and halides with a U in our tests, it told rightly whether a magnet has a net moment or is an antiferromagnet in 158 of 184, missed measured ordered moments by 0.3 μB on average, and gave an order to 10 of 11 that really have none. Its competing phases and elements may have used any of our builds. Put on one zero, their energies agreed within 0.13 meV per atom in nine of ten, but about one magnetic run in fifty ended in another state."}, "notes": ["The moments are spins alone, and a site's is that within a sphere whose radius is about 0.4 of its atom's shortest bond. That holds only a third to three quarters of a 4d or 5d ion's spin.", "The values with spin–orbit coupling rest on a further run, with no atom moved and the spins started along c. All the others leave it out.", "Moments that are too large can reverse the polarisation's sign, as they do in iron.", "The magnetic orders were compared without spin–orbit coupling, which is strong on Os, and can change which is lowest."], "caution": "Some of these results are doubtful; see the notes after them.", "values": {"magnetic_order": "ferrimagnetic", "kind_of_order_is_decided_in_this_method": true, "net_moment_μB_per_formula_unit": 3.18, "magnetisation_T": 0.34, "site_moments_μB": {"Fe": 3.93, "Os": -0.75, "O": 0.03}, "spin_polarisation_at_fermi_level_percent": -74, "with_spin_orbit": {"sizes_of_spin_moments_μB": {"Fe": 3.93, "Os": 0.65}, "net_spin_moment_μB_per_formula_unit": 3.4}, "without_it_on_the_same_k_points": {"sizes_of_spin_moments_μB": {"Fe": 3.93, "Os": 0.76}, "net_spin_moment_μB_per_formula_unit": 3.15}, "list_of_orders": [{"order": "the ground state's order (spins opposed in all of the Fe–Os pairs at 2.99 Å and none of the Fe–Fe pairs at 4.74 Å)", "energy_meV_per_magnetic_atom": -44}, {"order": "spins opposed in 2/3 of the Fe–Os pairs at 2.99 Å and none of the Fe–Fe pairs at 4.74 Å", "energy_meV_per_magnetic_atom": -35}, {"order": "spins opposed in 1/3 of the Fe–Os pairs at 2.99 Å and none of the Fe–Fe pairs at 4.74 Å", "energy_meV_per_magnetic_atom": -28}, {"order": "parallel spins (0.6 μB on Os)", "energy_meV_per_magnetic_atom": 0}]}, "structure": {"cell": {"a": 5.178, "c": 4.699}, "sites": [["Tl", "1a", 0, 0, 0], ["Fe", "1d", "1/3", "2/3", 0.5], ["Os", "1f", "2/3", "1/3", 0.5], ["O", "6l", 0.3749, 0.0125, 0.7244]], "relaxed_in": "r²SCAN+U (U = 2.5 eV on Fe)", "starting_structure": "a calculated one from the Alexandria database"}, "ground_state": {"method": "r²SCAN+U", "program": "dft", "energy_above_hull_meV_per_atom": 92}, "notes_on_the_results": {"notes": ["By their coarse meshes of k-points, the list's energies can be several meV off.", "The polarisation is averaged over about 0.1 eV, and is negative since it favours the minority spin.", "Spins are opposed in all of the Fe–Os pairs at 2.99 Å.", "This is the lowest state found from 13 collinear starts. The list's distances and energies, per Fe or Os atom, are from rougher runs with fewer k-points, on the structure relaxed from parallel spins. With the two compared states relaxed and with the full k-points, this state lies 47 meV per Fe or Os atom below parallel spins. The list leaves out further states, from −21 up.", "The electrons with a U may settle in several states, and this is the lowest that a search found in this cell.", "It isn't a half-metal: the minority spin has a gap of 0.65 eV, but the Fermi level lies 0.28 eV below it.", "The crystal comes out as a metal with its U, which suits insulators: a U favours moments, and an order of charges or orbitals that would open a gap can be missed."]}}